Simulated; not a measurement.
{"formula": "MgPtZn", "space_group": "Cmcm", "property": "plasma frequency and Fermi velocity", "method": {"name": "r²SCAN", "program": "The DFT code and BoltzTraP2 26.3.1", "known_error": "In our tests on 28 metals, its plasma frequencies missed the measured ones by 13% in the median and were mostly too high, most of all in the magnets Fe and FeSn, at 1.7 and 2.6 times the measured."}, "notes": ["BoltzTraP2 interpolated the bands from 855 irreducible k-points. The sums over the Fermi surface are at 300 K, without spin–orbit coupling. The plasma frequency is Drude's, unscreened. All electrons are taken to have one mean free path λ, which isn't calculated. Correlations that make electrons heavier are left out."], "structure": {"cell": {"a": 4.158, "b": 9.255, "c": 5.167}, "sites": [["Mg", "4c", 0, 0.2862, 0.25], ["Pt", "4c", 0, 0.5835, 0.25], ["Zn", "4a", 0, 0, 0]], "relaxed_in": "r²SCAN", "starting_structure": "a calculated one, made by putting other elements into a structure from the Materials Project or the Crystallography Open Database and relaxing it with the learned potential PET-OMat"}, "values": {"plasma_frequency_eV": 6.89, "rms_fermi_velocity_1e5_m_per_s": 9.57, "resistivity_times_mean_free_path_1e-16_ohm_m2": 10.5, "lowest_plasma_frequency_eV": 5.49, "highest_plasma_frequency_eV": 8.5, "resistivity_times_mean_free_path_along_best_axis_1e-16_ohm_m2": 7.34, "resistivity_times_mean_free_path_along_worst_axis_1e-16_ohm_m2": 15.9}, "ground_state": {"method": "r²SCAN", "program": "dft", "energy_above_hull_meV_per_atom": 35, "magnetic_order": "none"}, "notes_on_the_results": {"notes": ["The plasma frequency is 8.50 eV along a, 6.32 along c and 5.49 along b, with a root mean square of 6.89. On their own k-mesh, these sums have 0.33 states per eV and atom at the Fermi level.", "The resistivity times λ is 7.34 × 10⁻¹⁶ Ω m² along a, 11.6 along c and 15.9 along b, with a harmonic mean of 10.5.", "The remaining notes are on the crystal's structure and ground state.", "The crystal lies 35 meV per atom above another structure of this formula, one built by analogy with a form of MgCoZn, in space group Imma."]}, "run_times": {"this_property": ["r²SCAN single point with band energies (6 atoms, 480 k-points, bands at 136 k-points): 15 s on 4 vCPUs (AMD EPYC).", "r²SCAN single point with band energies, 4 runs (6 atoms, 480 k-points): from 8 s (bands at 352 k-points) to 11 s (bands at 855 k-points) on 16 vCPUs (AMD EPYC), summing to 36 s.", "BoltzTraP2, band interpolation and Boltzmann transport, 3 runs (6 atoms, 4 bands): from 11 s (352 irreducible k-points) to 12 s (855 irreducible k-points) on 4 vCPUs (Intel Xeon), summing to 35 s.", "Together these used 13 vCPU-minutes."]}}